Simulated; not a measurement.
{"formula": "ZnH2C4O4", "space_group": "C2/c", "property": "lattice thermal conductivity", "of": {"temperature_K": 300}, "method": {"name": "the phonons' Boltzmann equation with three-phonon, four-phonon and isotope scattering, and wave-like tunnelling between branches, on forces from r²SCAN", "program": "The DFT code, phono3py 4.13 and FourPhonon 1.3, with our own scripts for the force constants", "known_error": "In our tests near 300 K, some in PBEsol, crystals that were too anharmonic for this method or had imaginary modes came out at 0.3 to 4 times the measured value."}, "notes": ["An element's sites are numbered in the order in which the structure lists them.", "Wavevectors q are in the reciprocal axes of the conventional cell.", "The remaining notes are on the crystal's structure and ground state.", "The gap in r²SCAN is typically 20 to 30% too narrow, by our tests."], "caution": "Some of these results are doubtful; see the notes after them.", "structure": {"cell": {"a": 8.241, "b": 5.296, "c": 11.351, "beta": 104.6}, "sites": [["Zn", "4e", 0, 0.1531, 0.25], ["H", "8f", 0.0827, 0.3042, 0.031], ["C", "8f", 0.2007, 0.2109, 0.0348], ["C", "8f", 0.2486, 0.0019, 0.6216], ["O", "8f", 0.1193, 0.3775, 0.3791], ["O", "8f", 0.1569, 0.0577, 0.6922]], "relaxed_in": "r²SCAN", "starting_structure": "a measured one from the Crystallography Open Database"}, "values": {"conductivity_W_per_m_K": null}, "ground_state": {"method": "r²SCAN", "program": "dft", "energy_above_hull_meV_per_atom": 189, "magnetic_order": "none"}, "notes_on_the_results": {"notes": ["The conductivity isn't settled, since the calculation gives its phonons a mean width of 43.0% of their frequencies, counting none as over 100%, which is too wide for the method, whose limit is 8%. That width may be the method's error, since the crystal has stiff bonds, with phonons up to 3198 cm⁻¹, and where such bonds swing, as in a molecular ion, this method can overstate four-phonon scattering. Without four-phonon scattering, whose calculated rates are unsure once they are so high, the mean width would be 3.1%. The fitted force constants give no imaginary phonon.", "The solution itself came to 1.05 W/(m K), as a mean over directions. That and the figures below may be far off, and count as no values. In our tests, crystals that were too anharmonic mostly came out at 0.4 to 0.9 times their measured conductivities, but CuI at 4 times. The force constants were fitted to the forces in 70 randomly displaced supercells, with Born charges found by perturbation theory with r²SCAN.", "By direction, the solution came to 1.75 W/(m K) along a, 0.76 along b and 0.88 along c, and its principal values are 0.58, 0.76 and 1.83. The lowest lies 15° from the normal to a and b.", "The heat capacity is 1.92 MJ/(m³ K). In displacements as large as classical thermal motion's, the cubic forces are 13% of the harmonic ones. The strongest bonds set that figure, which says little of a loosely held atom. Over all the modes, most of which carry little heat, the phonons' widths are on average 43.0% of their frequencies, and would be 3.1% without four-phonon scattering. Four-phonon collisions make 75% of the scattering of those that carry the heat.", "Half of the heat is carried by phonons below 39 cm⁻¹, and nine tenths below 197, in a spectrum that reaches 3198 and whose widest gap runs from 1693 to 3192. Half is carried by free paths of over 3.4 nm, in modes that hold 0.56% of the heat capacity. Half is carried by phonons that are faster than 2.3 km/s, and half by those that live longer than 1.5 ps. These medians follow whichever modes still carry the heat, so more scattering can raise them. Those figures are of the mean over directions. In the worst one, half of the heat is carried by modes that hold 0.86% of the heat capacity, and the carriers' velocities have a median component that way of 1.2 km/s, and their lifetimes a median of 0.73 ps. In the best, those are 0.24%, 2.5 km/s and 1.8 ps.", "By frequency, in steps of 50 cm⁻¹ from zero, the shares of the heat are 67, 19, 1, 3, 2, 0 and 3%, with 5% above 350. By branch, counted from the lowest at each wavevector, the first 6 carry 23, 23, 33, 3, 3 and 1%, and the other 60 together 14%.", "These are the 8 modes with the largest shares of the heat on this mesh of 270 wavevectors, each with its number of equivalent wavevectors, its frequency, speed and lifetime, and their joint share: branch 3 at q = (0, 0, 1/3), ×2, 36 cm⁻¹, 5.7 km/s, 2.3 ps, 10.9%; branch 3 at q = (0, 1/9, 1/3), ×4, 40 cm⁻¹, 4.8 km/s, 1.8 ps, 9.3%; branch 2 at q = (1/5, 1/9, 0), ×4, 31 cm⁻¹, 3.4 km/s, 1.8 ps, 4.0%; branch 1 at q = (0, 1/9, 1/3), ×4, 18 cm⁻¹, 2.3 km/s, 3.1 ps, 3.6%; branch 2 at q = (0, 1/9, 0), ×2, 19 cm⁻¹, 2.6 km/s, 5.3 ps, 3.2%; branch 1 at q = (1/5, 1/9, 0), ×4, 15 cm⁻¹, 2.6 km/s, 1.9 ps, 2.5%; branch 3 at q = (1/5, 1/9, 0), ×4, 51 cm⁻¹, 3.8 km/s, 0.91 ps, 2.4%; branch 3 at q = (0, 2/9, 1/3), ×4, 53 cm⁻¹, 3.1 km/s, 1.5 ps, 2.4%. The modes nearest Γ also stand for the longer waves that the mesh misses, so their shares, and those of the lowest frequencies, depend on the mesh. The four-phonon rates are sampled at random, so the lifetime and share of a mode that is scattered mostly that way can be far off.", "It would be 123% higher without four-phonon scattering, the same with one isotope of each element, and the same by relaxation times. Tunnelling between modes gives 81% of it, or 0.85 W/(m K), which is left out of the shares of the heat above. Our own correction for the longest sound waves, which phono3py's mesh samples poorly, gives 4% of the conductivity. In grains of 100 nm, whose walls scatter every phonon, it is 1.04 W/(m K), or 99% as much. That includes 0.86 W/(m K) of tunnelling, which was calculated again with the walls' scattering added to the modes' widths. Of the heat in those grains, tunnelling aside, half is carried below 40 cm⁻¹ and nine tenths below 205, and the lowest three branches carry 78%. With tunnelling, the conductivity within such a grain is 1.73 W/(m K) along a, 0.75 along b and 0.86 along c. Tunnelling isn't calculated again for the mean values without four-phonon scattering and with one isotope of each element, but is held at 0.85 W/(m K).", "By the fitted force constants, the lowest optical mode at Γ is 65 cm⁻¹, with 54% of its kinetic energy on O (47% on O1) and 36% on C (22% on C1 and 14% on C2); and the lowest mode of the waves that double the cell, at q = (0, 0, 1/2), is 21 cm⁻¹, with 45% of its kinetic energy on Zn, 35% on O (21% on O2 and 14% on O1) and 19% on C (11% on C2). Under 40 cm⁻¹ the fit can be off by tens of cm⁻¹, and can hide a weak instability. A mode can be low because its atoms are heavy, so these shares needn't show which atom is held most loosely.", "At 300 K its phonons are strongly damped. Heat then also shifts their frequencies, which is left out, and can change the value by a third or more. The widths and the four-phonon share may be too high, and the conductivity too low, since the crystal has stiff bonds, with phonons up to 3198 cm⁻¹, and where such bonds swing, as in a molecular ion, this method can overstate four-phonon scattering. Hydrogen's zero-point motion is large, and its effect on the force constants is left out. In our test, r²SCAN gave LiH 1.5 times its measured conductivity, and NaH 3 times a pressed pellet's.", "A separate calculation of its harmonic spectrum, by frozen waves, found no imaginary mode at its own wavevectors."]}, "run_times": {"this_property": ["Drawing of randomly displaced supercells: 3 s on 4 vCPUs (AMD EPYC).", "r²SCAN single point, 72 runs: from 5 s (66 atoms, 6 k-points) to 14 s (110 atoms, 6 k-points) on 16 vCPUs (AMD EPYC), summing to 11 min.", "r²SCAN single point, 2 runs (66 atoms, 3 k-points): 9 s each on 4 vCPUs (Intel Xeon).", "r²SCAN DFPT permittivity and Born charges with their ground state (22 atoms, 36 k-points, further k-points of its own for the field's response): 11 s on 16 vCPUs (AMD EPYC).", "phono3py and FourPhonon, phonon Boltzmann transport with three-phonon scattering and randomly sampled four-phonon processes, after a fit of force constants to given forces (22 atoms, 270 three-phonon q-points): 5.3 min on 16 vCPUs (Intel Xeon).", "Together these used 4.3 vCPU-hours."]}}